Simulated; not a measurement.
{"formula": "InTa4Se4S4", "space_group": "F-43m", "property": "magnetic moments under pressure", "method": {"name": "r²SCAN, from cells of slightly less and more volume with the shape and atoms relaxed, at 0 K", "program": "dft", "known_error": "In our tests of r²SCAN on three strongly magnetic metals, the net moment's fall with pressure was within 12% of the measured one in two of them, but three times too small in YFe₂, and in 29 crystals whose d ln m/d ln V was 1 or more, another meta-GGA found no magnetic order in half, and typically differed by a factor of two in the rest."}, "notes": ["The values leave out spin–orbit coupling."], "caution": "Some of these results are doubtful; see the notes after them.", "structure": {"cell": {"a": 10.472}, "sites": [["In", "4a", 0, 0, 0], ["Ta", "16e", 0.3994, 0.3994, 0.3994], ["Se", "16e", 0.1397, 0.1397, 0.1397], ["S", "16e", 0.627, 0.627, 0.627]], "relaxed_in": "r²SCAN", "starting_structure": "a calculated one, made by putting other elements into a structure from the Materials Project or the Crystallography Open Database and relaxing it with the learned potential PET-OMat"}, "values": {"log_moment_slope_with_log_volume": null, "hydrostatic_bulk_modulus_GPa": 72.9}, "ground_state": {"method": "r²SCAN", "program": "dft", "energy_above_hull_meV_per_atom": 36, "magnetic_order": "ferromagnetic", "kind_of_order_is_decided_in_this_method": false}, "notes_on_the_results": {"notes": ["With 2% less and more volume (steps of 0.02 in ln V), and the shape and atoms relaxed, in the same magnetic order, the pressure changes by +1.54 and −1.38 GPa, which is a bulk modulus of 72.9 GPa.", "The moments are too weak for a slope, at 0.049 μB per atom. From the squeezed cell to the stretched one, the integral of the spin density's size is 0.019, 0.049 and 0.070 μB per atom.", "A small strain leads to a lower energy, so the structure may be unstable, and these results are for it with its symmetry kept.", "The remaining notes are on the crystal's structure and ground state.", "The magnetic order is undecided, since no order with opposed spins was tried. DFT often gives a metal weak moments that the real one lacks, so this one's may not be real.", "The ground state's Fermi level lies about 0.2 eV above a gap of about 0.6 eV, with 1 electron between them for every 13 atoms."]}, "run_times": {"this_property": ["r²SCAN relaxation in a fixed cell, 4 runs (13 atoms, 7×7×7 k-mesh, spin-polarised): from 25 s (3 steps) to 59 s (4 steps) on 16 vCPUs, summing to 3.2 min."]}}